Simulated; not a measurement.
{"formula": "Ba2NiZrS5", "space_group": "Cmc2_1", "property": "magnetic ordering temperature, exchange couplings and magnons", "method": {"name": "r²SCAN linear response, with a classical Monte Carlo", "program": "The DFT code and UppASD 6.0.2", "known_error": "On insulators it came within a fifth of the measured ordering temperature for 10 of 16 in our first test, but within a quarter for only 3 of 11 in a second, where it gave 0.5 to 5 times the measured one."}, "notes": ["The spins are turned slightly, with all the electrons free to relax, and the energy is mapped on E = −Σ J e·e over pairs of unit vectors, so a positive J favours parallel spins.", "The magnons are from linear spin-wave theory without anisotropy.", "The response is on a k-mesh of 32 points, with 372 empty bands and a smearing of 0.05 eV.", "The Curie–Weiss temperature is much rougher than an ordering temperature, and can have the wrong sign where couplings compete.", "A coupling's neighbours are the number of such pairs that an atom of its first site has, on average.", "With the same couplings, quantum spins S would have mean-field and Curie–Weiss temperatures (S + 1)/S times as large as these classical ones.", "For Cr, Mn, Fe and Ni, r²SCAN's couplings are about 1.1 to 1.7 times too strong (judging by Alaei et al., arXiv:2504.15764). Classical spins order too low, which partly hides that in the temperature.", "The remaining notes are on the crystal's structure and ground state.", "r²SCAN's large moments can open a gap in a chalcogenide or pnictide of Fe, Co or Ni that is really a metal, as FeSe is, though a real gap may also be over twice as wide.", "r²SCAN+rVV10 can choose the wrong magnetic order, or give one to a crystal that really has none."], "caution": "Some of these results are doubtful; see the notes after them.", "structure": {"cell": {"a": 4.028, "b": 17.356, "c": 12.574}, "sites": [["Ba", "4a", 0, 0.1223, 0], ["Ba", "4a", 0, 0.1184, 0.364], ["Ni", "4a", 0, 0.4375, 0.1098], ["Zr", "4a", 0, 0.1964, 0.6922], ["S", "4a", 0, 0.0466, 0.6879], ["S", "4a", 0, 0.3019, 0.3254], ["S", "4a", 0, 0.3101, 0.053], ["S", "4a", 0, 0.3392, 0.6825], ["S", "4a", 0, 0.4972, 0.9505]], "relaxed_in": "r²SCAN+rVV10", "starting_structure": "a calculated one from the Alexandria database"}, "values": {"neel_temperature_K": 51, "mean_field_temperature_K": 191, "curie_weiss_temperature_K": -163, "model_keeps_the_order": true, "magnon_bandwidth_meV": 57, "fastest_magnon_speed_km_per_s": 33, "slowest_magnon_speed_km_per_s": 1.9, "mean_spins_with_what_they_induce_μB": {"Ni": 1.84}, "chief_couplings": [{"pair": "Ni–Ni", "distance_Å": 4.03, "neighbours": 2, "spins": "opposed", "J_meV": -21.7}, {"pair": "Ni–Ni", "distance_Å": 6.65, "neighbours": 2, "spins": "parallel", "J_meV": 0.8}, {"pair": "Ni–Ni", "distance_Å": 7.78, "neighbours": 4, "spins": "opposed", "J_meV": -0.6}, {"pair": "Ni–Ni", "distance_Å": 8.91, "neighbours": 4, "spins": "half opposed", "J_meV": 0.13}]}, "ground_state": {"method": "r²SCAN+rVV10", "program": "dft", "energy_above_hull_meV_per_atom": 55, "magnetic_order": "antiferromagnetic"}, "notes_on_the_results": {"notes": ["In this calculation it is an insulator, with a gap of 0.36 eV. That is judged on a k-mesh, between whose points so narrow a gap may close.", "All of one atom's couplings add up to: Ni +49.5 meV. In such a sum each counts as positive where it favours this order. The model fades them out between 7 and 14 Å, and each sum is of the faded ones, though the chief couplings are given whole. In the model, parallel spins lie 46 meV per spin above this order, with the structure held.", "In the model this order is stable against every small turn, so no spiral, canting or other order lies lower.", "In one direction its order has next to no stiffness, since its layers or chains are hardly coupled or since couplings cancel, and a lone layer or chain of such spins never quite orders. So the Monte Carlo's figure is only an estimate: the temperature at which the order spreads across the finite sample that was simulated, or across one of its layers. Whether and where the real crystal orders would depend on its anisotropy and on quantum fluctuations, which are left out."]}, "run_times": {"this_property": ["r²SCAN single point (36 atoms, 20 k-points, spin-polarised, light settings): 21 s on 16 vCPUs (AMD EPYC).", "r²SCAN single point with exchange couplings (36 atoms, 32 k-points, spin-polarised): 12 min on 32 vCPUs (AMD EPYC).", "UppASD, classical Heisenberg Monte Carlo temperature scan with the model's ground state and spin waves (4 spins and 116 couplings per cell, supercells of some thousands of spins): 68 s on 16 vCPUs (AMD EPYC).", "Together these used 6.8 vCPU-hours."]}}